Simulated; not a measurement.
{"formula": "CdAlBiTe", "space_group": "R3m", "property": "surface energy and band edges", "of": {"face": "(0 1 -1 5)", "terminations": ["Al, with Bi at 0.42 Å beneath it as cut", "Te, with Cd at 0.26 Å beneath it as cut"]}, "method": {"name": "r²SCAN+rVV10 on a slab", "program": "dft"}, "notes": ["The cut breaks 2.2 Al–Bi (2.75 Å), 2.2 Cd–Bi (2.85 Å) and 2.2 Cd–Te (2.83 Å) bonds per nm², for the two new faces together.", "The slab's two sides differ, so its energy and stress are their means, and any pair of numbers is in the order of the terminations.", "The slab is bare and stoichiometric. A learned potential (PET-OMat) chose its cut.", "The values leave out spin–orbit coupling.", "The remaining notes are on the crystal's structure and ground state.", "Without spin–orbit coupling, the gap in r²SCAN+rVV10 of a compound of Pb, Bi or Po can be far wider than the real one, as it is in PbTe and Bi₂Te₃.", "With spin–orbit coupling a gap in r²SCAN+rVV10 is usually too narrow, so it needn't be nearer the real one than the gap without."], "caution": "Some of these results are doubtful; see the notes after them.", "values": {"mean_surface_energy_J_per_m2": null, "ionisation_energy_eV": null, "electron_affinity_eV": null}, "structure": {"cell": {"a": 4.523, "c": 22.387}, "sites": [["Cd", "3a", 0, 0, 0], ["Al", "3a", 0, 0, 0.4989], ["Bi", "3a", 0, 0, 0.1271], ["Te", "3a", 0, 0, 0.6175]], "relaxed_in": "r²SCAN+rVV10", "starting_structure": "a calculated one, made by putting other elements into a structure from the Materials Project or the Crystallography Open Database and relaxing it with the learned potential PET-OMat", "slab": {"atoms": 28, "thickness_A": 20.6, "surface_cell": {"a": 4.52, "b": 10.17, "gamma": 77.2}}}, "ground_state": {"method": "r²SCAN+rVV10", "program": "dft", "energy_above_hull_meV_per_atom": 12, "magnetic_order": "none"}, "notes_on_the_results": {"notes": ["As cut, the slab seems to have an electric field inside, from a polar cut or from charge that passes between its sides, and it wasn't relaxed. Another termination of this face needn't have one. Such a field tilts a slab's levels, and makes its energy depend on its thickness. So its figures are unreliable, and none is given as a value."], "on_the_method": {"known_error": "None applies, since it gives no value."}}, "run_times": {"this_property": ["The learned potential PET-OMat, first guess at the structure, which DFT may not use (4 atoms): 10 s on 4 vCPUs (AMD EPYC).", "The learned potential PET-OMat, screening and relaxations of candidate slabs, 4 runs (at most 128 atoms): from 46 s (1 face) to 2.6 min (12 faces) on 16 vCPUs (AMD EPYC), summing to 5.2 min.", "r²SCAN+rVV10 relaxation in a fixed cell, 5 runs (cell with vacuum): from 26 s (16 atoms, 15 k-points, 5 steps) to 67 s (40 atoms, 9 k-points, 5 steps) on 16 vCPUs (AMD EPYC), summing to 4.2 min.", "r²SCAN+rVV10 single point, 16 runs: from 15 s (16 atoms, 15 k-points, cell with vacuum) to 3.2 min (48 atoms, 42 k-points, cell with vacuum) on 16 vCPUs, summing to 20 min.", "r²SCAN+rVV10 single point, 7 runs: from 15 s (4 atoms, 252 k-points) to 86 s (4 atoms, 1,584 k-points) on 4 vCPUs (AMD EPYC), summing to 4.3 min.", "r²SCAN+rVV10 single point with band energies, 2 runs (cell with vacuum): 78 s (40 atoms, 16 k-points, bands at 20 k-points) and 2.5 min (24 atoms, 84 k-points, bands at 29 k-points) on 16 vCPUs (AMD EPYC).", "r²SCAN+rVV10 single point with band energies, 2 runs (4 atoms, bands at 1 k-point): 8 s (108 k-points) and 9 s (196 k-points) on 4 vCPUs (AMD EPYC).", "HSE06 single point (4 atoms, 108 k-points): 13 s on 16 vCPUs (AMD EPYC).", "HSE06 single point, 2 runs (cell with vacuum): 10 min (16 atoms, 15 k-points) and 17 min (28 atoms, 9 k-points) on 16 vCPUs (AMD EPYC).", "Together these used 16 vCPU-hours.", "These runs were for 6 cuts of its faces together."]}}